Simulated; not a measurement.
{"formula": "ScTc2Be9", "space_group": "P6_3/mmc", "property": "Bader charges", "method": {"name": "r²SCAN, with Bader's analysis of the density", "program": "our DFT code", "known_error": "In our tests on over 100 crystals, our DFT code's and VASP's mean charges of an element differed by 0.01 e in the median, and by about 0.3 e at most, in perchlorates, where our DFT code's match a calculation with all the electrons."}, "notes": ["A Bader charge is not an oxidation state: in a salt it's usually smaller, and in an alloy it also counts how the atoms share the space.", "Our own script averages the atoms' charges, and gives any maximum of the density on a bond between two like atoms of a non-metal or metalloid to those atoms.", "Electrons between the atoms, as in an electride, count as an atom's unless the density has a maximum there."], "caution": "Some of these results are doubtful; see the notes after them.", "structure": {"cell": {"a": 4.401, "c": 14.081}, "sites": [["Sc", "2c", "1/3", "2/3", 0.25], ["Tc", "4f", "1/3", "2/3", 0.031], ["Be", "2a", 0, 0, 0], ["Be", "2b", 0, 0, 0.25], ["Be", "2d", "1/3", "2/3", 0.75], ["Be", "12k", 0.1694, 0.3388, 0.6217]], "relaxed_in": "r²SCAN", "starting_structure": "a calculated one from the Alexandria database"}, "values": {"mean_charges_e": {"Sc": 1.48, "Tc": -1.88, "Be": null}, "mean_basin_volumes_Å3": {"Sc": 10.2, "Tc": 21.8, "Be": 6.1}, "electrons_outside_the_atoms_per_formula_unit": null}, "ground_state": {"method": "r²SCAN", "program": "our DFT code", "energy_above_hull_meV_per_atom": 0, "magnetic_order": "none"}, "notes_on_the_results": {"notes": ["The density has maxima away from the nuclei, whose 2.48 electrons per formula unit belong to no atom.", "Some are so faint that a small change of the density could remove them. Be has +0.53 e with them and about +0.25 without, so its charge is not settled.", "The basins leave out 8% of the cell, where the density is under 0.001 electrons per bohr³ or belongs to no atom."]}, "run_times": {"this_property": ["Our DFT code, r²SCAN single point with Bader charges (24 atoms, 484 k-points): 47 s on 16 vCPUs (AMD EPYC)."]}}